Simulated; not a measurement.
{"material": "amorphous SiO₂/largely crystalline HfO₂ with an oxide layer of 50% Tb and 50% W", "family": "dipole layers between amorphous silica and largely crystalline hafnia", "design": {"dopant": "W", "codopant": "Tb", "share": 50}, "added_cations_1e14_per_cm2": {"Tb": 3.63, "W": 3.63}, "method": "Learned potentials made this structure. NEP89 quenched the two films, and PET-MAD relaxed them, and then, with every mass set to 25 u, melted the middle of the stack at 5000 K, held it at 3200 K for 4.5 ps, cooled it to 1400 K in 9 ps and then to 100 K, and relaxed it. r²SCAN in our DFT code at 500 eV (PAW, Γ point, dipole correction) then relaxed it for up to 12 steps, towards 0.12 eV/Å. Atoms tagged 0 stayed where the potentials put them, and those tagged 2 moved as one body. The undoped stacks' and crystalline oxides' values were calculated beforehand in our DFT code, with the same PAW files. A threshold shift is the vacuum step of a blank, which is the same stack with a layer of HfO₂, less this stack's. The learned potential is poor for open 4f shells, so it melted Y in place of Tb, and only the DFT relaxation tells the two apart. There Tb is trivalent, with its 4f electrons held in the core, so their levels are left out of the gap.", "check_against_measurements": "This method missed its check: for six elements, differences between mean shifts were 0.32 V off, where 0.25 was allowed and predicting no change gives 0.44. That supports a large change's direction, and not its size. The other quantities are unchecked. No measured shift was compared for Tb. No measured shift was compared for W.", "limits": "There is no silicon channel, gate metal or fixed charge, and the layer was put at the interface by hand. The potentials have no explicit long-range electrostatics. PET-MAD's energies favour large dipoles more than r²SCAN's do, so it probably exaggerates differences between layers. The slab's free faces can set its gap. The melt's height is fixed by an assumed volume for each oxide, which the added thickness mostly repeats.", "note": "This is one small glass. Its step scatters from glass to glass by 0.6 to 1.2 V, depending on the layer, so only the mean of many is a prediction. A state's shares are as our DFT code divides it among the atoms, and another division would give other shares.", "caution": "Some of these results are doubtful; see the notes after them.", "zero_of_the_shifts": "The blank only adds HfO₂ to HfO₂, which should shift nothing, yet its vacuum step lies 0.26 ± 0.05 V from that of the stack with no layer, for an unknown cause. So the zero of these shifts is unsure by about that much, and those from the blank were mostly more negative than the measured ones. This layer's mean shift is negative from the blank and positive from the stack with no layer, so the calculation doesn't show which way it moves a threshold.", "threshold_shift_of_all_cells_V": {"mean": -0.208, "standard_error": 0.063, "cells": 125, "mean_from_the_stack_with_no_layer": 0.048}, "r2SCAN": {"vacuum_step_hafnia_less_silica_eV": -2.105, "slab_gap_eV": 1.757, "highest_filled_state_shares": {"O": 0.95, "Si": 0.04, "Hf": 0.0, "W": 0.0, "Tb": 0.01}, "lowest_empty_state_shares": {"O": 0.41, "Si": 0.0, "Hf": 0.03, "W": 0.55, "Tb": 0.01}, "threshold_shift_V": 0.283, "largest_force_left_eV_per_angstrom": 0.097, "dopants": {"Tb": {"effective_coordination_number": 5.0, "oxygen_bond_angstrom": 2.258, "share_of_its_oxygens_on_Si": 0.4, "share_of_its_oxygens_on_Hf": 0.35}, "W": {"effective_coordination_number": 4.81, "oxygen_bond_angstrom": 1.856, "share_of_its_oxygens_on_Si": 0.14, "share_of_its_oxygens_on_Hf": 0.62}}, "Si_O_Si_bridges": 41, "oxygens_on_one_Si": 13, "O_O_bonds": 0}, "structure_from_the_learned_potentials": {"cell_angstrom": [10.5, 10.5, 30.0], "elements": "O O Si O O O O O O Si Si Si Si O O Si O Si O O O Si Si O O Si O O Si O O O O Si O Si Si O O Si O O O O O O O O Si O O O Si O O O O Si Si Si Si O Si Si O O O O O Si O O Hf O O Hf O Hf Hf O O O Hf Hf O O Hf O Hf O Hf O O O Hf O Hf O O O O O Hf O O O O O O O O O O O O O O O O Hf O O Hf Hf O O O Hf O O Hf Hf O O O Hf O O Hf Hf O Hf Hf Hf W O O Tb O O W O W O O Tb Tb Tb O O O O O O O O O O W O", "tags": "11001001010010001110111011101010100111100110100101100101011000010011101021212121212121112222221211111221222211121111211111121122221122221221212211111111111111111111111111", "positions_angstrom": [[9.386, 4.155, 11.572], [4.298, 8.479, 9.966], [0.344, 5.976, 6.27], [9.718, 9.804, 5.458], [1.678, 3.6, 14.816], [4.152, 6.838, 7.956], [7.251, 0.693, 5.342], [9.639, 6.953, 11.541], [0.529, 8.757, 7.577], [5.011, 1.264, 11.674], [0.458, 9.596, 8.949], [3.5, 6.407, 6.529], [5.458, 8.621, 14.866], [6.832, 5.11, 6.82], [0.654, 3.058, 8.001], [5.507, 4.121, 6.688], [7.112, 10.48, 9.776], [7.774, 0.291, 11.232], [7.738, 5.431, 9.173], [6.113, 8.684, 7.962], [2.802, 2.487, 9.205], [4.212, 3.323, 9.496], [8.768, 8.176, 10.906], [4.323, 5.068, 6.072], [8.529, 9.518, 11.876], [3.024, 9.005, 10.831], [4.237, 8.39, 15.939], [5.189, 3.599, 8.196], [1.198, 2.098, 9.16], [5.562, 2.706, 5.816], [7.3, 7.634, 10.625], [8.28, 10.356, 7.546], [9.663, 5.573, 13.769], [6.818, 10.139, 8.229], [4.544, 0.043, 5.426], [9.911, 2.626, 11.724], [0.354, 2.664, 14.829], [3.7, 10.452, 11.55], [9.704, 8.93, 9.743], [5.759, 1.071, 5.979], [3.595, 9.379, 7.576], [3.231, 0.382, 16.639], [5.018, 2.169, 10.403], [9.48, 6.137, 7.199], [1.153, 5.312, 11.983], [8.721, 3.647, 7.55], [3.735, 7.748, 5.567], [1.801, 9.368, 9.877], [0.486, 8.895, 5.942], [0.631, 2.31, 10.674], [6.627, 4.569, 12.749], [1.92, 6.02, 6.747], [4.563, 8.34, 8.38], [5.098, 2.466, 19.224], [1.916, 9.595, 5.498], [4.26, 4.661, 10.366], [0.292, 7.362, 5.373], [1.962, 0.116, 15.674], [3.698, 0.026, 13.265], [8.717, 0.44, 6.074], [3.476, 9.358, 5.948], [0.119, 4.393, 5.791], [10.071, 3.192, 6.785], [10.088, 5.527, 12.202], [9.642, 1.796, 6.072], [0.574, 0.648, 8.573], [2.635, 8.175, 12.106], [10.369, 2.351, 13.302], [9.761, 3.278, 15.882], [8.234, 5.179, 7.687], [6.421, 0.657, 12.074], [5.866, 0.78, 7.576], [6.612, 5.897, 23.131], [8.546, 0.777, 19.292], [4.863, 7.011, 22.84], [4.873, 4.116, 20.54], [6.61, 4.524, 24.603], [4.621, 9.507, 20.592], [1.364, 3.234, 24.231], [8.334, 5.948, 18.952], [3.114, 4.525, 24.602], [2.936, 8.337, 20.725], [8.363, 8.484, 24.227], [1.387, 9.882, 20.438], [1.365, 9.739, 22.644], [6.291, 7.32, 14.479], [8.554, 9.663, 20.496], [9.988, 5.677, 20.98], [3.112, 5.897, 23.128], [3.112, 9.774, 24.603], [10.113, 0.651, 23.127], [10.113, 4.527, 24.604], [3.113, 2.084, 24.658], [6.613, 7.334, 24.656], [10.179, 6.95, 19.238], [1.364, 4.488, 22.647], [8.378, 4.368, 20.418], [4.12, 4.96, 14.606], [1.568, 8.072, 18.496], [6.357, 0.572, 17.966], [4.869, 5.556, 19.093], [8.361, 4.489, 22.648], [8.363, 3.233, 24.231], [1.302, 5.675, 19.263], [10.113, 2.086, 24.655], [3.112, 7.333, 24.654], [4.863, 1.762, 22.84], [10.113, 7.337, 24.655], [6.626, 5.63, 20.95], [4.946, 6.426, 12.55], [4.101, 0.051, 18.96], [8.361, 9.738, 22.643], [10.183, 0.338, 21.091], [6.715, 8.468, 20.48], [0.041, 6.554, 17.0], [10.254, 8.408, 20.576], [8.362, 7.013, 22.839], [2.954, 3.148, 20.159], [6.548, 0.485, 20.836], [4.95, 9.598, 17.414], [3.177, 5.551, 21.028], [4.637, 8.115, 18.91], [3.136, 1.891, 18.431], [6.612, 0.648, 23.13], [6.773, 3.102, 20.826], [1.344, 0.748, 18.894], [10.112, 9.777, 24.597], [1.364, 8.484, 24.227], [4.862, 9.735, 22.646], [1.364, 1.765, 22.84], [6.461, 6.915, 19.266], [1.291, 4.198, 20.574], [4.864, 4.486, 22.645], [6.614, 2.084, 24.656], [6.613, 9.775, 24.602], [4.863, 8.481, 24.229], [3.085, 0.366, 21.109], [8.362, 1.765, 22.839], [3.112, 0.648, 23.131], [2.831, 4.212, 16.302], [1.362, 7.014, 22.838], [3.081, 6.778, 19.381], [10.112, 5.899, 23.131], [4.864, 3.233, 24.229], [8.121, 9.159, 16.807], [6.848, 5.05, 15.418], [10.127, 3.262, 19.995], [8.947, 5.392, 15.638], [6.629, 8.185, 17.62], [7.901, 3.096, 18.618], [6.864, 1.728, 19.324], [8.834, 7.996, 15.753], [5.77, 5.505, 13.988], [4.294, 1.555, 13.123], [1.639, 3.207, 17.689], [2.785, 6.175, 12.866], [10.129, 1.974, 17.958], [6.302, 5.72, 10.7], [6.461, 9.663, 15.705], [8.971, 0.204, 16.71], [8.721, 1.599, 11.311], [1.276, 9.179, 16.095], [2.358, 10.467, 14.1], [1.828, 6.767, 14.915], [4.064, 2.951, 16.943], [4.808, 9.447, 13.649], [2.864, 6.192, 17.227], [8.923, 8.65, 18.49], [1.57, 7.397, 16.544], [0.808, 1.268, 15.685]]}, "structure_after_r2SCAN": {"cell_angstrom": [10.5, 10.5, 30.0], "elements": "O O Si O O O O O O Si Si Si Si O O Si O Si O O O Si Si O O Si O O Si O O O O Si O Si Si O O Si O O O O O O O O Si O O O Si O O O O Si Si Si Si O Si Si O O O O O Si O O Hf O O Hf O Hf Hf O O O Hf Hf O O Hf O Hf O Hf O O O Hf O Hf O O O O O Hf O O O O O O O O O O O O O O O O Hf O O Hf Hf O O O Hf O O Hf Hf O O O Hf O O Hf Hf O Hf Hf Hf W O O Tb O O W O W O O Tb Tb Tb O O O O O O O O O O W O", "tags": "11001001010010001110111011101010100111100110100101100101011000010011101021212121212121112222221211111221222211121111211111121122221122221221212211111111111111111111111111", "positions_angstrom": [[9.358, 4.122, 11.49], [4.316, 8.451, 9.961], [0.344, 5.976, 6.27], [9.718, 9.804, 5.458], [1.741, 3.706, 14.607], [4.152, 6.838, 7.956], [7.251, 0.693, 5.342], [9.47, 6.925, 11.488], [0.529, 8.757, 7.577], [5.065, 1.345, 11.627], [0.458, 9.596, 8.949], [3.5, 6.407, 6.529], [5.669, 8.649, 14.581], [6.832, 5.11, 6.82], [0.654, 3.058, 8.001], [5.507, 4.121, 6.688], [7.08, 10.496, 9.774], [7.788, 0.309, 11.2], [7.786, 5.427, 9.181], [6.113, 8.684, 7.962], [2.833, 2.448, 9.149], [4.174, 3.362, 9.473], [8.694, 8.199, 10.848], [4.323, 5.068, 6.072], [8.45, 9.497, 11.87], [3.048, 9.025, 10.791], [4.479, 8.38, 15.678], [5.189, 3.599, 8.196], [1.226, 2.087, 9.123], [5.562, 2.706, 5.816], [7.224, 7.718, 10.469], [8.28, 10.356, 7.546], [9.7, 5.519, 13.664], [6.818, 10.139, 8.229], [4.544, 0.043, 5.426], [9.946, 2.622, 11.63], [0.45, 2.727, 14.672], [3.748, 10.501, 11.422], [9.699, 8.963, 9.756], [5.759, 1.071, 5.979], [3.595, 9.379, 7.576], [3.388, 0.378, 16.356], [5.053, 2.296, 10.401], [9.48, 6.137, 7.199], [1.087, 5.38, 11.738], [8.721, 3.647, 7.55], [3.735, 7.748, 5.567], [1.807, 9.364, 9.862], [0.486, 8.895, 5.942], [0.709, 2.34, 10.642], [6.646, 4.589, 12.609], [1.92, 6.02, 6.747], [4.563, 8.34, 8.38], [5.231, 2.56, 18.915], [1.916, 9.595, 5.498], [4.107, 4.711, 10.344], [0.292, 7.362, 5.373], [2.062, 0.15, 15.468], [3.76, 0.029, 13.122], [8.717, 0.44, 6.074], [3.476, 9.358, 5.948], [0.119, 4.393, 5.791], [10.071, 3.192, 6.785], [10.038, 5.52, 12.074], [9.642, 1.796, 6.072], [0.574, 0.648, 8.573], [2.7, 8.177, 12.064], [10.416, 2.35, 13.196], [9.867, 3.316, 15.745], [8.234, 5.179, 7.687], [6.489, 0.801, 12.052], [5.866, 0.78, 7.576], [6.747, 5.945, 22.812], [8.649, 0.845, 19.031], [4.998, 7.058, 22.521], [5.014, 4.192, 20.227], [6.746, 4.572, 24.284], [4.786, 9.58, 20.278], [1.5, 3.281, 23.912], [8.469, 5.997, 18.611], [3.249, 4.572, 24.283], [3.096, 8.394, 20.438], [8.498, 8.531, 23.908], [1.534, 9.907, 20.12], [1.501, 9.786, 22.325], [6.537, 7.368, 14.211], [8.704, 9.702, 20.188], [10.104, 5.731, 20.671], [3.247, 5.945, 22.809], [3.248, 9.822, 24.284], [10.248, 0.698, 22.808], [10.248, 4.574, 24.285], [3.248, 2.131, 24.338], [6.748, 7.381, 24.337], [10.315, 7.012, 18.96], [1.5, 4.536, 22.328], [8.51, 4.429, 20.101], [4.178, 5.011, 14.423], [1.669, 8.146, 18.258], [6.502, 0.689, 17.619], [5.005, 5.62, 18.768], [8.496, 4.536, 22.329], [8.498, 3.281, 23.911], [1.449, 5.759, 19.002], [10.248, 2.133, 24.336], [3.247, 7.381, 24.334], [4.998, 1.81, 22.521], [10.248, 7.384, 24.336], [6.76, 5.694, 20.628], [5.02, 6.536, 12.453], [4.283, 0.12, 18.656], [8.496, 9.786, 22.324], [10.337, 0.39, 20.762], [6.88, 8.511, 20.181], [0.153, 6.584, 16.775], [10.376, 8.448, 20.317], [8.498, 7.06, 22.52], [3.115, 3.196, 19.911], [6.627, 0.549, 20.522], [5.117, 9.67, 17.1], [3.334, 5.608, 20.717], [4.802, 8.182, 18.623], [3.279, 1.942, 18.171], [6.748, 0.695, 22.811], [6.919, 3.159, 20.528], [1.509, 0.78, 18.585], [10.247, 9.824, 24.277], [1.499, 8.531, 23.908], [4.998, 9.783, 22.327], [1.5, 1.813, 22.521], [6.602, 6.98, 18.941], [1.438, 4.238, 20.243], [4.999, 4.534, 22.326], [6.749, 2.131, 24.337], [6.749, 9.822, 24.283], [4.999, 8.529, 23.91], [3.218, 0.421, 20.786], [8.498, 1.812, 22.52], [3.248, 0.695, 22.812], [2.935, 4.276, 16.074], [1.498, 7.061, 22.519], [3.224, 6.859, 19.094], [10.247, 5.946, 22.812], [4.999, 3.28, 23.91], [8.303, 9.24, 16.5], [6.849, 5.133, 15.326], [10.25, 3.316, 19.726], [8.982, 5.4, 15.552], [6.816, 8.293, 17.344], [8.026, 3.166, 18.31], [6.985, 1.797, 19.012], [9.046, 8.078, 15.469], [5.848, 5.569, 13.839], [4.311, 1.579, 13.058], [1.767, 3.336, 17.538], [2.841, 6.068, 12.585], [10.264, 2.024, 17.718], [6.244, 5.797, 10.562], [6.66, 9.722, 15.398], [9.141, 0.288, 16.428], [8.817, 1.544, 11.207], [1.349, 9.238, 15.9], [2.388, 10.442, 13.894], [1.881, 6.82, 14.658], [4.136, 2.958, 16.644], [4.925, 9.487, 13.433], [2.978, 6.292, 16.956], [9.091, 8.733, 18.208], [1.659, 7.45, 16.276], [0.982, 1.365, 15.532]]}, "notes_on_the_results": {"known_limit": "Where our DFT code holds a lanthanide's 4f shell in the core, it uses pslibrary's PAW files with an added f projector. That projector was set by agreement with VASP, so a repeat in VASP isn't wholly independent. "}, "run_times": ["melt and quench of 2 cells with the learned potential PET-MAD, 64 runs (170 atoms): 2,822 to 5,839 s each on 4 vCPUs (AMD EPYC, Intel Xeon).", "r²SCAN relaxation in our DFT code, 128 runs (170 atoms): 163 to 1,241 s each on 16 vCPUs (AMD EPYC, Intel Xeon).", "HSE06 single point in our DFT code, 3 runs (170 atoms): 606 to 1,069 s each on 16 vCPUs (AMD EPYC, Intel Xeon)."]}